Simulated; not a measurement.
{"formula": "Ca5Pt2Ag2", "space_group": "Cmce", "property": "orbital make-up of the electronic states", "method": {"name": "r²SCAN, with Löwdin's projections of the states", "program": "our DFT code", "known_error": "In our tests on 61 crystals, our DFT code and VASP agreed within 0.05 eV on a centre and 1 point on a share nine times in ten, but another choice of orbitals often changes a share by 10 to 60% of itself, and typically moves a centre by 0.1 eV, or by 0.3 for an early metal's d and 0.7 for a metal's p."}, "notes": ["Our DFT code projects the states on free atoms' orbitals, made orthogonal by Löwdin's method, and our own script averages over energy, so counts and shares are approximate.", "A shell's centre is the mean energy of the middle 80% of its filled states, over all its element's atoms, and its marks are the means around their 10% and 90% points. Its count includes its share of the bonds, so a formally empty shell has one too.", "Energies are from the Fermi level, and states are counted down to −12 eV. A shell may have gaps between its marks, so its centre is a mean and needn't be a level. Weight in a distant band can pull a mark far out, and the centre too.", "Densities of states are of both spins, and are converged to about 5%, except beside narrow peaks and in dips. Those at the Fermi level are averaged over about 0.1 eV, so beside a steep edge they take in its tail.", "The empty d shell of Ca is projected on for the shares, and not for the counts.", "The d shell of Ca is wide enough to take in part of the neighbours' states, so its weight at the Fermi level can be too high.", "These states are calculated without spin–orbit coupling, which would split Pt 5d."], "caution": "Some of these results are doubtful; see the notes after them.", "values": {"filled_shells": {"Pt 5d": {"electrons_per_atom": 9.5, "centre_eV": -2.98, "lower_mark_eV": -3.8, "upper_mark_eV": -2.0}, "Ag 4d": {"electrons_per_atom": 9.9, "centre_eV": -5.07, "lower_mark_eV": -5.2, "upper_mark_eV": -4.9}}, "states_at_the_fermi_level_per_eV_per_atom": 0.5, "mean_states_per_eV_per_atom_in_ranges_from_the_fermi_level": {"−1.5 to 0 eV": 0.31, "−0.3 to 0 eV": 0.4, "0 to 0.3 eV": 0.48, "0 to 1.5 eV": 0.66}, "shares_at_the_fermi_level_percent": {"Ca 3d": 44, "Pt 5d": 6, "Ag 4d": 1, "the rest": 50}, "states_at_the_fermi_level_per_eV_per_atom_of_its_element": {"Ca 3d": 0.39, "Pt 5d": 0.13, "Ag 4d": 0.019}}, "structure": {"cell": {"a": 15.499, "b": 7.736, "c": 7.769}, "sites": [["Ca", "4a", 0, 0, 0], ["Ca", "16g", 0.1273, 0.1725, 0.3297], ["Pt", "8f", 0, 0.1253, 0.6264], ["Ag", "8d", 0.2103, 0, 0]], "relaxed_in": "r²SCAN", "starting_structure": "a calculated one from the Alexandria database"}, "ground_state": {"method": "r²SCAN", "program": "our DFT code", "energy_above_hull_meV_per_atom": 37, "magnetic_order": "none"}, "notes_on_the_results": {"notes": ["Within 1.5 eV of the Fermi level the density of states, per eV and atom and averaged over about 0.1 eV, is highest (1.39) at the upper end of that range. Within 1.5 eV of the Fermi level it is lowest (0.049) at −1.30 eV.", "The rest of the states lies in shells that aren't named, such as most elements' outer s, or in no orbital, as between the atoms. At the Fermi level it is so large that the named shells are a poor description. Most metals' empty p shells aren't projected on, so their neighbours' counts and shares take in part of that weight."]}, "run_times": {"this_property": ["Our DFT code, r²SCAN single point with density of states, 2 runs (18 atoms, 5×5×5 k-mesh, 900-point k-mesh for the density of states): 2.1 to 2.2 min each on 16 vCPUs (Intel Xeon).", "Of these, the runs added for the analysis of the shells (methods run: r²SCAN) used 36 vCPU-minutes.", "Of these, the runs added for the analysis of the Fermi level (methods run: r²SCAN) used 34 vCPU-minutes.", "A calculation may also rest on runs that weren't added for it."]}}